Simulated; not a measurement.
{"formula": "SrMnF6", "space_group": "R-3m", "property": "refractive index and optical absorption", "method": {"name": "r²SCAN+U by independent particles, moved to HSE06's gap, without excitons, local fields, phonons or spin–orbit coupling", "program": "dft", "known_error": "We have no test on magnets, and in our tests on 54 other crystals with direct gaps over 1.2 eV, it missed the refractive index measured below the gap by 3% on average."}, "notes": ["In a magnet one shift for all transitions is crude, and those within an ion's own shell, which colour many such crystals, are missing.", "The onsets share the error of HSE06's gap. In our tests on 44 magnetic insulators of 3d metals, HSE06 missed the measured gap, mostly an edge of absorption, by 0.7 eV on average, and was usually too wide.", "Coordinates of k are in the reciprocal axes of the conventional cell.", "The remaining notes are on the crystal's structure and ground state.", "In our tests on five chlorides and bromides, the gap in r²SCAN with a U was up to 1.5 eV too narrow. We have tested no fluoride, whose gap may be several eV too narrow.", "r²SCAN+U can choose the wrong magnetic order, or give one to a crystal that really has none."], "caution": "The crystal's structure or ground state is in some doubt; see the notes after the results.", "structure": {"cell": {"a": 7.117, "c": 6.775}, "sites": [["Sr", "3a", 0, 0, 0], ["Mn", "3b", 0, 0, 0.5], ["F", "18h", 0.1168, 0.8832, 0.6614]], "relaxed_in": "r²SCAN+U (U = 1.7 eV on Mn)", "starting_structure": "a calculated one from the Materials Cloud three-dimensional crystals database, as copied in the data set Massive Atomic Diversity"}, "values": {"refractive_index_at_long_wavelengths": 1.64, "electronic_permittivity": 2.68, "refractive_index_at_589_nm": 1.66, "refractive_index_at_589_nm_by_polarisation": {"across c": 1.65, "along c": 1.69}, "birefringence_at_long_wavelengths": 0.043, "birefringence_at_589_nm": 0.045, "abbe_number": 40, "onset_of_direct_absorption_at_1_per_μm_eV": 5.55, "onset_above_band_gap_eV": 0.37, "onset_of_direct_absorption_at_10_per_μm_eV": 6.2, "direct_absorption_at_589_nm_per_μm": 0, "efficiency_of_an_ideal_solar_cell_0.5_μm_thick_by_direct_absorption_percent": 0.0}, "ground_state": {"method": "r²SCAN+U", "program": "dft", "energy_above_hull_meV_per_atom": 0, "magnetic_order": "ferromagnetic", "kind_of_order_is_decided_in_this_method": false}, "notes_on_the_results": {"notes": ["Every transition is moved up by 1.63 eV, which makes the least direct gap 5.26 eV, as in HSE06. The band gap in HSE06 is 5.18 eV, and without a phonon or the flip of a spin nothing is absorbed between the two.", "The transition across r²SCAN+U's least direct gap, at the zone-boundary point k = (0.5, 0.5, 0), is forbidden or nearly so: its Kane energy 2|p|²/m is under 0.01 eV. The first transition at that point whose mean Kane energy is 1 eV or more lies 2.68 eV higher.", "Some polarisation reaches 1 per μm at 5.48 eV, and at 5.60 eV all of them do, a spread of 0.12 eV. By axis, it is first reached at 5.60 eV across c and 5.48 eV along c.", "Up to 12 eV, the mean ε₂, smoothed, has peaks of 3.6 at 6.7 eV, 3.2 at 7.8 eV and 1.6 at 9.8 eV.", "The remaining notes are on the crystal's structure and ground state.", "The magnetic order is undecided, since the lowest states are too close to rank with confidence.", "The gap depends on the order: in r²SCAN+U and on the same k-points, another state, with opposed spins and no net moment, has a gap that is 0.09 eV wider."]}, "run_times": {"this_property": ["HSE06 single point with band energies (8 atoms, 54 k-points, bands at 4 k-points, spin-polarised): 26 s on 16 vCPUs (Intel Xeon).", "r²SCAN+U single point with independent-particle optics, 2 runs (8 atoms, 432 k-points, spin-polarised): 25 s (1 k-point for the optics, 24 empty bands) and 5.0 min (33 empty bands) on 4 vCPUs (AMD EPYC).", "Together these used 28 vCPU-minutes."]}}